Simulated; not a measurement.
{"formula": "Sc2Zr2Co2In5", "space_group": "P2/m", "property": "Bader charges", "method": {"name": "r²SCAN, with Bader's analysis of the density", "program": "our DFT code", "known_error": "In our tests on over 100 crystals, our DFT code's and VASP's mean charges of an element differed by 0.01 e in the median, and by about 0.3 e at most, in perchlorates, where our DFT code's match a calculation with all the electrons."}, "notes": ["A Bader charge is not an oxidation state: in a salt it's usually smaller, and in an alloy it also counts how the atoms share the space.", "Our own script averages the atoms' charges, and gives any maximum of the density on a bond between two like atoms of a non-metal or metalloid to those atoms.", "Electrons between the atoms, as in an electride, count as an atom's unless the density has a maximum there.", "The remaining notes are on the crystal's structure and ground state.", "r²SCAN can give a metal moments that are too large, or that the real one lacks, and can choose the wrong order."], "structure": {"cell": {"a": 7.441, "b": 3.283, "c": 9.189, "beta": 94.77}, "sites": [["Sc", "2m", 0.3145, 0, 0.1571], ["Zr", "2m", 0.2967, 0, 0.561], ["Co", "2n", 0.4263, 0.5, 0.3673], ["In", "1b", 0, 0.5, 0], ["In", "2n", 0.0439, 0.5, 0.3326], ["In", "2n", 0.3444, 0.5, 0.8574]], "relaxed_in": "r²SCAN", "starting_structure": "a calculated one, made by putting other elements into a structure from the Materials Project or the Crystallography Open Database and relaxing it with the learned potential PET-OMat"}, "values": {"mean_charges_e": {"Sc": 1.43, "Zr": 1.35, "Co": -1.31, "In": -0.59}, "mean_basin_volumes_Å3": {"Sc": 12.1, "Zr": 15.6, "Co": 17.9, "In": 26.5}}, "ground_state": {"method": "r²SCAN", "program": "our DFT code", "energy_above_hull_meV_per_atom": 0, "magnetic_order": "antiferromagnetic"}, "run_times": {"this_property": ["Our DFT code, r²SCAN single point with Bader charges (22 atoms, 200 k-points, spin-polarised): 3.3 min on 16 vCPUs (AMD EPYC)."]}}